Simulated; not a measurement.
{"formula": "Au4SnSb", "space_group": "F-43m", "property": "electric field gradients and quadrupole couplings", "method": {"name": "r²SCAN", "program": "dft", "known_error": "These runs use's own PAW data, which differ from the ground state's."}, "notes": ["The gradients are for atoms at rest. Vzz is the tensor's principal value of largest size. A coupling is the size of eQVzz/h, for the isotope's tabulated quadrupole moment Q (Stone, IAEA, INDC(NDS)-0833, 2021).", "Spin–orbit coupling is left out, which can move the gradients at and beside Au, Sn and Sb. In our tests it moved some heavy elements' by next to nothing, and Bi's in Bi₂Se₃ by over half.", "The remaining notes are on the crystal's structure and ground state.", "Another structure of this formula, one from Alexandria in space group P1, lies 99 meV per atom below the crystal."], "structure": {"cell": {"a": 7.94}, "sites": [["Au", "16e", 0.625, 0.625, 0.625], ["Sn", "4a", 0, 0, 0], ["Sb", "4c", 0.25, 0.25, 0.25]], "relaxed_in": "r²SCAN", "starting_structure": "a calculated one from the Alexandria database"}, "values": {"sites": {"Au": {"Vzz_1e21_V_per_m2": -27.5, "asymmetry": 0.0, "Vzz_axis": "along ⟨111⟩", "isotope": "197Au", "quadrupole_coupling_size_MHz": 364, "highest_NQR_line_MHz": 182}, "Sn": {"Vzz_1e21_V_per_m2": 0.0}, "Sb": {"Vzz_1e21_V_per_m2": 0.0}}}, "ground_state": {"method": "r²SCAN", "program": "dft", "energy_above_hull_meV_per_atom": 148, "magnetic_order": "none"}, "notes_on_the_results": {"notes": ["Among the atoms of Au, Vzz lies along 4 different directions.", "By Löwdin's projections in the DFT code, Au's d orbitals hold 9.74 electrons, and dxy + dx²−y² − (dxz + dyz)/2 − dz² is +0.02, with z along the axis of Vzz. These counts move charge from anions to cations, so they compare only between sites with like neighbours, and to about 0.03 electron. A positive imbalance makes Vzz more positive, but uneven p orbitals, which aren't counted, often outweigh it.", "The gradient at Au is less sure than the known error says. Those of linear gold(I) were 11 to 38% too small, and those of square-planar gold(III) up to 1.9 mm/s off, most of all where the measured one is near zero."]}, "run_times": {"this_property": ["r²SCAN single point with electric field gradients (6 atoms, 15×15×15 k-mesh): 70 s on 4 vCPUs (Intel Xeon).", "r²SCAN single point with electric field gradients on a coarser k-mesh as a check (6 atoms, 12×12×12 k-mesh): 70 s on 4 vCPUs (Intel Xeon).", "r²SCAN single point (6 atoms, 9×9×9 k-mesh): 22 s on 4 vCPUs (Intel Xeon).", "Together these used 11 vCPU-minutes."]}}